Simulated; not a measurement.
{"formula": "ScTa4B6", "space_group": "Cmmm", "property": "plasma frequency and Fermi velocity", "method": {"name": "r²SCAN", "program": "The DFT code and BoltzTraP2 26.3.1", "known_error": "In our tests on 28 metals, its plasma frequencies missed the measured ones by 13% in the median and were mostly too high, most of all in the magnets Fe and FeSn, at 1.7 and 2.6 times the measured."}, "notes": ["BoltzTraP2 interpolated the bands from 2256 irreducible k-points. The sums over the Fermi surface are at 300 K, without spin–orbit coupling. The plasma frequency is Drude's, unscreened. All electrons are taken to have one mean free path λ, which isn't calculated. Correlations that make electrons heavier are left out."], "structure": {"cell": {"a": 3.139, "b": 22.796, "c": 3.327}, "sites": [["Sc", "2a", 0, 0, 0], ["Ta", "4i", 0, 0.3849, 0], ["Ta", "4j", 0, 0.1946, 0.5], ["B", "4i", 0, 0.2731, 0], ["B", "4j", 0, 0.0828, 0.5], ["B", "4j", 0, 0.4598, 0.5]], "relaxed_in": "r²SCAN", "starting_structure": "a calculated one, made by putting other elements into a structure from the Materials Project or the Crystallography Open Database and relaxing it with the learned potential PET-OMat"}, "values": {"plasma_frequency_eV": 3.73, "rms_fermi_velocity_1e5_m_per_s": 5.88, "resistivity_times_mean_free_path_1e-16_ohm_m2": 22.0, "lowest_plasma_frequency_eV": 2.88, "highest_plasma_frequency_eV": 4.8, "resistivity_times_mean_free_path_along_best_axis_1e-16_ohm_m2": 14.0, "resistivity_times_mean_free_path_along_worst_axis_1e-16_ohm_m2": 34.8}, "ground_state": {"method": "r²SCAN", "program": "dft", "energy_above_hull_meV_per_atom": 0, "magnetic_order": "none"}, "notes_on_the_results": {"notes": ["The plasma frequency is 4.80 eV along a, 3.22 along c and 2.88 along b, with a root mean square of 3.73. On their own k-mesh, these sums have 0.17 states per eV and atom at the Fermi level.", "The resistivity times λ is 14.0 × 10⁻¹⁶ Ω m² along a, 27.5 along c and 34.8 along b, with a harmonic mean of 22.0."]}, "run_times": {"this_property": ["r²SCAN single point with band energies, 8 runs (11 atoms, 560 k-points): from 8 s (bands at 128 k-points) to 18 s (bands at 1,128 k-points) on 16 vCPUs (AMD EPYC), summing to 97 s.", "BoltzTraP2, band interpolation and Boltzmann transport, 4 runs (11 atoms, 5 bands): from 6 s (128 irreducible k-points) to 26 s (2,256 irreducible k-points) on 4 vCPUs (Intel Xeon), summing to 46 s.", "Together these used 29 vCPU-minutes."]}}